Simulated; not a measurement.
{"step": "CH3CCH* → CH2CCH* + H*", "face": "C54-TiSi₂(131)", "about": "Part of a network of reactions for the thermal atomic layer deposition of TiSi2 on itself. The slab was cut from the crystal at rev-vdW-DF2's lattice (a = 4.805, b = 8.267, c = 8.541 Å), and is 7.5 Å thick, with its lowest 50% of atoms held and Si and Ti outermost. In rev-vdW-DF2 its surface energy is 10% above that of the lowest face that was tried, (111), at chemical potentials midway between those of the film's equilibria with its two neighbouring solids. In rev-vdW-DF2's tests of this slab with Cl, CO and an adatom, a finer k-mesh than the energies' moved an energy of adsorption by up to 0.01 eV (0.8%), a wider cell (where the site was the same) by 0.008 eV (0.5%), and more held layers by 0.01 eV (0.7%), where the percentages are of those energies' mean size. By rev-vdW-DF2's static energies this ending would take up more Si even at the film's Si-poor limit, so a lone fragment here binds to a face that would probably be partly covered. The film is taken to be this form of the crystal, though it may grow in another, or be amorphous.", "method": "Plane-wave PAW DFT in our DFT code. rev-vdW-DF2 made the structures and vibrations, from starts that learned potentials proposed, and r²SCAN+rVV10, optB88-vdW and RPBE are single points on those structures. optB88-vdW is close kin to rev-vdW-DF2, so their agreement shows little, and RPBE has no dispersion, so it binds large fragments too weakly. A star marks what is adsorbed. Each fragment is alone in its cell on a clean face, where a film that grows is crowded and rough. Energies are electronic, with no zero-point energy unless they say so. The slab is Ti24Si48, with its lowest 36 atoms held, in a cell of 1.11 nm² by 25 Å, with a dipole correction. Its k-mesh is 2×2 shifted for structures and 3×3 shifted for energies, which are extrapolated from a Gaussian smearing of 0.2 eV. Each energy had a search for lower electronic states. rev-vdW-DF2's also tested for a magnet, and the other methods have spin only where it found one. Wavenumbers are with the slab held still, so by the reduced mass the stretch of a bond to one of its atoms is too low, by up to about half where that atom is much the lighter. Reactants and products are each at their lowest found, and apart, from runs that aren't among those timed here. Free molecules and solids were relaxed in rev-vdW-DF2 too, in cells and meshes of their own, and each method has one cutoff for them and the slab. Atoms count as bonded within 1.22 times the sum of their covalent radii plus 0.1 Å, and hollows of different stacking aren't told apart.", "search": "The learned potential PET-MAD began 18 scans and 40 guesses with the bonds half made, and refined the lowest, which it also tried at 24 other places. Another learned potential climbed from 32 copies of the lowest tops. DFT tried 2 of the lowest paths, and a lower one may exist. Moves between sites and conformers are taken to be faster than the step. One calculator jumped between all these structures, which is the likely cause of any warning on its trajectory's energy.", "known_errors": ["Against 15 barriers of small molecules on Ru, Rh, Ir and NiAl, derived from measurements (three are those of functionals that match molecular beams, one of them RPBE), the mean absolute error was 0.41 eV (46% of the mean size) in rev-vdW-DF2, 0.50 (55%) in r²SCAN+rVV10, 0.35 (39%) in optB88-vdW and 0.16 (18%) in RPBE. On average rev-vdW-DF2 put the 7 from the gas 0.56 eV (77%) too low, the 5 splittings on the surface 0.29 eV (31%) too low and the 3 recombinations 0.28 eV (22%) too high. In rev-vdW-DF2, 29 differences between them of over 0.2 eV (0.87 on average) were 58% off, and 86% had the right sign. So rev-vdW-DF2 missed our pass mark (0.2 eV and 25%, with differences under 50% off and 85% right in sign). RPBE met it. Trends between faces are barely tested. No measured case had a halogen, a precursor or a large ligand, or was on Mo or a silicide.", "A random 162 steps were searched again on PET-MAD alone, about three times as hard and from another seed. In rev-vdW-DF2 its top was over 0.1 eV lower (about 14% of a typical barrier) in 24, and that much higher in 11. Only 10 of the lower ones were converged saddles that lead to the products, and those were at most 0.5 eV lower.", "As a test of the program alone, VASP made r²SCAN+rVV10 single points on the same structures for 1099 steps of smaller fragments without spin. Its barriers differed from our DFT code's by a mean 0.004 eV (0.6% of their mean size), and by at most 0.03."], "outcome": "The top is a saddle that was converged on DFT's forces, with a negative curvature along its mode. DFT relaxations from its two sides gave the structures before and after it. Those could stop at 0.05 eV/Å, so either may be a shelf and no true minimum.", "top_above_the_reactants_eV": {"rev-vdW-DF2": 0.72, "r²SCAN+rVV10": 0.79, "optB88-vdW": 0.83, "RPBE": 1.09, "range": "0.37 eV, 43% of their mean size (0.11 eV without RPBE)"}, "top_above_the_free_molecule_eV": {"rev-vdW-DF2": -2.07, "r²SCAN+rVV10": -2.19, "optB88-vdW": -1.92, "RPBE": -0.86, "range": "1.33 eV, 76% of their mean size (0.27 eV without RPBE)", "signs": "agree"}, "reaction_energy_eV": {"rev-vdW-DF2": 0.16, "r²SCAN+rVV10": 0.2, "optB88-vdW": 0.22, "RPBE": 0.5, "range": "0.34 eV, 126% of their mean size (0.06 eV without RPBE)", "signs": "agree"}, "rates": {"about": "By transition-state theory, at kT/h over the highest in free energy of the top and the two sides, with no tunnelling, diffusion or count of equivalent paths. Where two fragments meet, a constant is per site, and is to be multiplied by both coverages. The adsorbate's atoms vibrate harmonically on a rigid slab, with imaginary modes and those under 50 cm⁻¹ raised to that, which understates the entropy of what is loosely bound.", "°C": [200, 300, 400], "forward": {"rev-vdW-DF2_zero_point_change_to_the_top_eV": -0.2, "rev-vdW-DF2_prefactor_over_the_top_at_300_°C_per_s": "2.5e+12", "log10_rate_constant_per_s": {"rev-vdW-DF2": [6.8, 7.8, 8.5], "r²SCAN+rVV10": [6.1, 7.2, 8.0], "optB88-vdW": [5.6, 6.8, 7.7], "RPBE": [2.8, 4.5, 5.7], "range": [4.0, 3.3, 2.8], "range_without_RPBE": [1.2, 1.0, 0.8]}}, "backward": {"rev-vdW-DF2_zero_point_change_to_the_top_eV": -0.01, "rev-vdW-DF2_prefactor_over_the_top_at_300_°C_per_s": "7.1e+12", "log10_rate_constant_per_s": {"rev-vdW-DF2": [7.0, 8.0, 8.8], "r²SCAN+rVV10": [6.7, 7.8, 8.6], "optB88-vdW": [6.5, 7.6, 8.4], "RPBE": [6.6, 7.7, 8.5], "range": [0.5, 0.4, 0.4], "range_without_RPBE": [0.5, 0.4, 0.4]}}, "from_the_gas": {"about": "Of an ideal gas that is trapped at every collision, and then either leaves or takes this step, on 15 sites a nm².", "collisions_per_site_and_s_at_10_Pa": [13000.0, 12000.0, 11000.0], "log10_chance_per_collision": {"rev-vdW-DF2": [0.0, 0.0, 0.0], "r²SCAN+rVV10": [0.0, 0.0, 0.0], "optB88-vdW": [0.0, 0.0, 0.0], "RPBE": [0.0, 0.0, 0.0], "range": [0.0, 0.0, 0.0], "range_without_RPBE": [0.0, 0.0, 0.0]}}}, "in_rev-vdW-DF2": {"apart": {"CH3CCH*": "C to 1 Si and 1 Ti (×2)", "CH2CCH*": "C to 2 Si and 1 Ti; C to 1 Si and 1 Ti; C to 1 Ti", "H*": "H to 2 Ti"}, "along_the_path": {"before": {"eV_against_the_top_on_the_structures_mesh": -0.59, "parting_C4–H5_Å": 1.15, "bonded": "C to 2 Si and 1 Ti; C to 1 Si and 1 Ti; C to 1 Ti; H to 1 Ti"}, "top": {"eV_against_the_top_on_the_structures_mesh": 0.0, "parting_C4–H5_Å": 1.63, "bonded": "C to 2 Si and 1 Ti; C to 1 Si and 1 Ti; C to 1 Ti; H to 1 Ti"}, "after": {"eV_against_the_top_on_the_structures_mesh": -0.52, "parting_C4–H5_Å": 2.56, "bonded": "C to 2 Si and 1 Ti; C to 1 Si and 1 Ti; C to 1 Ti; H to 2 Ti"}}, "at_the_top": {"bonds_to_the_slab_Å": {"C1–Si(s)": [2.03, 2.11], "C1–Ti(s)": [2.17], "C3–Si(s)": [1.87], "C3–Ti(s)": [2.41], "C4–Ti(s)": [2.29], "H5–Ti(s)": [1.82]}, "own_bonds_Å": {"C1–H2": 1.13, "C1–C3": 1.48, "C3–C4": 1.43, "C4–H6": 1.1, "C4–H7": 1.09}, "bader_charge_e": -2.22, "bader_charges_e": {"C1": -1.07, "H2": -0.01, "C3": -0.8, "C4": -0.17, "H5": -0.24, "H6": 0.03, "H7": 0.05}, "work_function_eV": {"clean": 4.38, "with_it": 4.16}, "d_band_centre_of_the_bonded_atoms_when_clean_eV": 0.95, "largest_move_of_a_slab_atom_Å": 0.18, "wavenumbers_cm-1": "1000i 211 258 330 341 408 439 570 618 725 814 937 1006 1075 1159 1246 1401 1522 2663 2929 3043", "structure_Å": "C1 0.00 0.00 0.74; H2 -0.19 -0.68 1.63; C3 0.79 1.20 1.11; C4 1.90 1.04 1.99; H5 2.93 0.02 1.23; H6 2.43 1.95 2.32; H7 1.85 0.27 2.77; Si(s) 1.36 -0.65 -0.74; Si(s) -1.44 0.55 -0.58; Ti(s) -0.77 -1.82 -0.15; Si(s) 0.32 2.62 -0.01; Ti(s) 2.90 1.32 -0.05"}}, "notes": ["No barrier was sought between the gas and its adsorbed state."], "run_times": ["a search for a fragment's poses with the learned potential PET-MAD (79 atoms): 663 s on 16 vCPUs (Intel Xeon).", "a search for a step's saddles with the learned potential PET-MAD (79 atoms): 1,123 s on 16 vCPUs (AMD EPYC).", "rev-vdW-DF2 search for a saddle and its ends in our DFT code, with the learned potential PET-MAD choosing the steps (79 atoms): 1,060 s on 16 vCPUs (Intel Xeon).", "rev-vdW-DF2 relaxation of a slab in our DFT code (72 atoms): 31 s on 16 vCPUs (AMD EPYC).", "rev-vdW-DF2 single point on a slab in our DFT code, with a search for lower electronic states, 3 runs (72 to 79 atoms): 14 to 432 s each on 16 vCPUs (AMD EPYC, Intel Xeon).", "r²SCAN+rVV10 single point on a slab in our DFT code, with a search for lower electronic states, 2 runs (72 to 79 atoms): 104 to 402 s each on 16 vCPUs (AMD EPYC, Intel Xeon).", "optB88-vdW single point on a slab in our DFT code, with a search for lower electronic states, 2 runs (72 to 79 atoms): 31 to 118 s each on 16 vCPUs (AMD EPYC, Intel Xeon).", "RPBE single point on a slab in our DFT code, with a search for lower electronic states, 2 runs (72 to 79 atoms): 40 to 63 s each on 16 vCPUs (Intel Xeon).", "searches for saddles and their ends with a learned potential, and not DFT (79 atoms): 17 s on one shared H100.", "rev-vdW-DF2 force constants of an adsorbate by finite differences in our DFT code, 2 runs (79 atoms): 294 to 610 s each on 16 vCPUs (AMD EPYC, Intel Xeon)."]}